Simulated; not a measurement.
{"formula": "Ba2Cu3GaSn4", "space_group": "P-4m2", "property": "orbital make-up of the electronic states", "method": {"name": "r²SCAN, with Löwdin's projections of the states", "program": "our DFT code", "known_error": "In our tests on 61 crystals, our DFT code and VASP agreed within 0.05 eV on a centre and 1 point on a share nine times in ten, but another choice of orbitals often changes a share by 10 to 60% of itself, and typically moves a centre by 0.1 eV, or by 0.3 for an early metal's d and 0.7 for a metal's p."}, "notes": ["Our DFT code projects the states on free atoms' orbitals, made orthogonal by Löwdin's method, and our own script averages over energy, so counts and shares are approximate.", "A shell's centre is the mean energy of the middle 80% of its filled states, over all its element's atoms, and its marks are the means around their 10% and 90% points. Its count includes its share of the bonds, so a formally empty shell has one too.", "Energies are from the Fermi level, and states are counted down to −12 eV, or −17 for Ba 5p, Ga 4s, Ga 4p, Sn 5s and Sn 5p. A shell may have gaps between its marks, so its centre is a mean and needn't be a level. Weight in a distant band can pull a mark far out, and the centre too.", "Densities of states are of both spins, and are converged to about 5%, except beside narrow peaks and in dips. Those at the Fermi level are averaged over about 0.1 eV, so beside a steep edge they take in its tail.", "The rest of the states lies in shells that aren't named, such as most elements' outer s, or in no orbital, as between the atoms. Most metals' empty p shells aren't projected on, so their neighbours' counts and shares take in part of that weight.", "The empty d shell of Ba is projected on for the shares, and not for the counts.", "The d shell of Ba is wide enough to take in part of the neighbours' states, so its weight at the Fermi level can be too high.", "These states are calculated without spin–orbit coupling, which would split Ba 5p and Sn 5p."], "values": {"filled_shells": {"Ba 5p": {"electrons_per_atom": 6.0, "centre_eV": -13.52, "lower_mark_eV": -13.7, "upper_mark_eV": -12.6}, "Cu 3d": {"electrons_per_atom": 9.8, "centre_eV": -2.94, "lower_mark_eV": -3.5, "upper_mark_eV": -2.2}, "Ga 4s": {"electrons_per_atom": 1.2, "centre_eV": -6.57, "lower_mark_eV": -9.4, "upper_mark_eV": -2.3}, "Ga 4p": {"electrons_per_atom": 2.3, "centre_eV": -3.64, "lower_mark_eV": -8.5, "upper_mark_eV": -0.9}, "Sn 5s": {"electrons_per_atom": 1.5, "centre_eV": -7.23, "lower_mark_eV": -9.4, "upper_mark_eV": -2.5}, "Sn 5p": {"electrons_per_atom": 3.2, "centre_eV": -2.52, "lower_mark_eV": -6.4, "upper_mark_eV": -0.5}}, "states_at_the_fermi_level_per_eV_per_atom": 0.38, "mean_states_per_eV_per_atom_in_ranges_from_the_fermi_level": {"−1.5 to 0 eV": 0.51, "−0.3 to 0 eV": 0.42, "0 to 0.3 eV": 0.35, "0 to 1.5 eV": 0.26}, "shares_at_the_fermi_level_percent": {"Sn 5p": 52, "Ba 5d": 19, "Cu 3d": 11, "Sn 5s": 5, "Ga 4p": 4, "Ga 4s": 1, "the rest": 8}, "states_at_the_fermi_level_per_eV_per_atom_of_its_element": {"Ba 5d": 0.35, "Cu 3d": 0.14, "Ga 4s": 0.056, "Ga 4p": 0.15, "Sn 5s": 0.05, "Sn 5p": 0.49}}, "structure": {"cell": {"a": 4.645, "c": 11.161}, "sites": [["Ba", "2g", 0, 0.5, 0.2458], ["Cu", "1a", 0, 0, 0], ["Cu", "2g", 0, 0.5, 0.6274], ["Ga", "1b", 0.5, 0.5, 0], ["Sn", "1c", 0.5, 0.5, 0.5], ["Sn", "1d", 0, 0, 0.5], ["Sn", "2g", 0, 0.5, 0.8668]], "relaxed_in": "r²SCAN", "starting_structure": "a calculated one from the Alexandria database"}, "ground_state": {"method": "r²SCAN", "program": "our DFT code", "energy_above_hull_meV_per_atom": 65, "magnetic_order": "none"}, "notes_on_the_results": {"notes": ["Within 1.5 eV of the Fermi level the density of states, per eV and atom and averaged over about 0.1 eV, is highest (0.62) at −1.00 eV. Within 1.5 eV of the Fermi level it is lowest (0.21) at +0.95 eV."]}, "run_times": {"this_property": ["Our DFT code, r²SCAN single point with density of states, 2 runs (10 atoms, 256 k-points, 1,176-point k-mesh for the density of states): 34 to 44 s each on 16 vCPUs (AMD EPYC).", "Of these, the runs added for the analysis of the shells (methods run: r²SCAN) used 12 vCPU-minutes.", "Of these, the runs added for the analysis of the Fermi level (methods run: r²SCAN) used 9.1 vCPU-minutes.", "A calculation may also rest on runs that weren't added for it."]}}